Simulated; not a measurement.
{"formula": "Tl2Ni(SeO4)2·6H2O", "space_group": "P2_1/c", "property": "refractive index and optical absorption", "method": {"name": "r²SCAN+U by independent particles, moved to HSE06's gap, without excitons, local fields, phonons or spin–orbit coupling", "program": "dft", "known_error": "We have no test on magnets, and in our tests on 54 other crystals with direct gaps over 1.2 eV, it missed the refractive index measured below the gap by 3% on average."}, "notes": ["In a magnet one shift for all transitions is crude, and those within an ion's own shell, which colour many such crystals, are missing. If p, d or f levels of Tl form a band edge, spin–orbit coupling mixes them, which can brighten a weak or forbidden transition, though not one that parity forbids, and can shrink the spread between polarisations.", "Spin–orbit coupling, which is left out, narrows the band gap by an estimated 0.15 eV, and may move the onsets by as much.", "The onsets share the error of HSE06's gap. In our tests on 44 magnetic insulators of 3d metals, HSE06 missed the measured gap, mostly an edge of absorption, by 0.7 eV on average, and was usually too wide.", "Coordinates of k are in the reciprocal axes of the conventional cell.", "The remaining notes are on the crystal's structure and ground state.", "In our tests on oxides of divalent Mn or Ni, the gap in r²SCAN with a U was mostly too narrow, by up to 1.8 eV.", "With spin–orbit coupling a gap in r²SCAN+U is usually too narrow, so it needn't be nearer the real one than the gap without.", "r²SCAN+U can choose the wrong magnetic order, or give one to a crystal that really has none."], "caution": "The crystal's structure or ground state is in some doubt; see the notes after the results.", "structure": {"cell": {"a": 6.3, "b": 12.506, "c": 9.263, "beta": 105.4}, "sites": [["Tl", "4e", 0.3485, 0.1554, 0.6386], ["Ni", "2a", 0, 0, 0], ["H", "4e", 0.0056, 0.1839, 0.8606], ["H", "4e", 0.0662, 0.5947, 0.7626], ["H", "4e", 0.0951, 0.1226, 0.2442], ["H", "4e", 0.3156, 0.0856, 0.2079], ["H", "4e", 0.3246, 0.6393, 0.5255], ["H", "4e", 0.3365, 0.5538, 0.4053], ["Se", "4e", 0.2649, 0.6337, 0.0899], ["O", "4e", 0.0314, 0.678, 0.1179], ["O", "4e", 0.0327, 0.1093, 0.8375], ["O", "4e", 0.1627, 0.1077, 0.1625], ["O", "4e", 0.2199, 0.5617, 0.9365], ["O", "4e", 0.296, 0.5635, 0.4996], ["O", "4e", 0.3962, 0.5577, 0.2317], ["O", "4e", 0.425, 0.7362, 0.0791]], "relaxed_in": "r²SCAN+U (U = 2.4 eV on Ni)", "starting_structure": "a calculated one from the Materials Project"}, "values": {"refractive_index_at_long_wavelengths": 1.7, "electronic_permittivity": 2.89, "refractive_index_at_589_nm": 1.72, "birefringence_at_long_wavelengths": 0.008, "birefringence_at_589_nm": 0.008, "abbe_number": 39, "onset_of_direct_absorption_at_1_per_μm_eV": 5.53, "onset_above_band_gap_eV": 0.21, "onset_of_direct_absorption_at_10_per_μm_eV": 5.78, "direct_absorption_at_589_nm_per_μm": 0, "efficiency_of_an_ideal_solar_cell_0.5_μm_thick_by_direct_absorption_percent": 0.0}, "measured": ["Measured: refractive index 1.6378 (Tutton's salt, at 589 nm, least principal value).", "Measured: refractive index 1.656 (at 589 nm, greatest principal value).", "Measured: size of the birefringence 0.0182 (monoclinic Tutton's salt, single crystal, at 589 nm)."], "ground_state": {"method": "r²SCAN+U", "program": "dft", "energy_above_hull_meV_per_atom": 0, "magnetic_order": "ferromagnetic", "kind_of_order_is_decided_in_this_method": false}, "notes_on_the_results": {"notes": ["Every transition is moved up by 0.93 eV, which makes the least direct gap 5.36 eV, as in HSE06. The band gap in HSE06 is 5.32 eV, and without a phonon or the flip of a spin nothing is absorbed between the two.", "The transition across r²SCAN+U's least direct gap, at the zone-boundary point k = (0.5, 0, 0), is forbidden or nearly so: its Kane energy 2|p|²/m is under 0.01 eV. The first transition at that point whose mean Kane energy is 1 eV or more lies 0.36 eV higher.", "Some polarisation reaches 1 per μm at 5.49 eV, and at 5.63 eV all of them do, a spread of 0.14 eV. The first polarisation lies along b and the last at 27° from c, 90° apart.", "Up to 12 eV, the mean ε₂, smoothed by 0.1 eV, has peaks of 1.8 at 6.1 eV, 4.3 at 7.6 eV, 2.8 at 9.8 eV and 2.8 at 11.1 eV.", "The remaining notes are on the crystal's structure and ground state.", "The magnetic order is undecided, since the lowest states are too close to rank with confidence.", "The gap depends on the order: in r²SCAN+U and on the same k-points, another state, with opposed spins and no net moment, has a gap that is 0.05 eV wider.", "The ground state's band edges weren't searched for again with spin–orbit coupling, so its gap with that may be too wide."]}, "run_times": {"this_property": ["HSE06 single point with band energies (62 atoms, 12 k-points, bands at 6 k-points, spin-polarised): 92 s on 32 vCPUs (AMD EPYC).", "r²SCAN+U single point with independent-particle optics (62 atoms, 63 k-points, 346 bands, k·p interpolation between the k-points, spin-polarised): 3.8 min on 16 vCPUs (AMD EPYC).", "r²SCAN+U single point with independent-particle optics (62 atoms, 63 k-points, 1 k-point for the optics, 108 empty bands, spin-polarised): 3.2 min on 16 vCPUs (AMD EPYC).", "Together these used 2.7 vCPU-hours."]}}